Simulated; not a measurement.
{"formula": "BaCe(PO4)2", "space_group": "C2", "property": "Bader charges", "method": {"name": "r²SCAN, with Bader's analysis of the density", "program": "our DFT code", "known_error": "In our tests on over 100 crystals, our DFT code's and VASP's mean charges of an element differed by 0.01 e in the median, and by about 0.3 e at most, in perchlorates, where our DFT code's match a calculation with all the electrons."}, "notes": ["Sites are numbered by element in the order of the structure's list, and are given only where an element's atoms differ by 0.05 e or more.", "A Bader charge is not an oxidation state: in a salt it's usually smaller, and in an alloy it also counts how the atoms share the space.", "Our own script averages the atoms' charges, and gives any maximum of the density on a bond between two like atoms of a non-metal or metalloid to those atoms.", "The remaining notes are on the crystal's structure and ground state.", "The gap in r²SCAN is typically 20 to 30% too narrow, by our tests."], "caution": "The crystal's structure or ground state is in some doubt; see the notes after the results.", "values": {"mean_charges_e": {"Ba": 1.71, "Ce": 2.54, "P": 3.86, "O": -1.5}, "charges_of_unlike_sites_e": {"O1": -1.46, "O2": -1.48, "O3": -1.56, "O4": -1.48}, "mean_basin_volumes_Å3": {"Ba": 24.6, "Ce": 15.3, "P": 2.8, "O": 15.6}}, "structure": {"cell": {"a": 7.848, "b": 5.114, "c": 8.514, "beta": 92.97}, "sites": [["Ba", "2a", 0, 0, 0], ["Ce", "2b", 0, 0.0455, 0.5], ["P", "4c", 0.1091, 0.4838, 0.2708], ["O", "4c", 0.0496, 0.304, 0.7181], ["O", "4c", 0.0596, 0.7714, 0.299], ["O", "4c", 0.1801, 0.4546, 0.1098], ["O", "4c", 0.2272, 0.3864, 0.4109]], "relaxed_in": "r²SCAN", "starting_structure": "a calculated one from the Alexandria database"}, "ground_state": {"method": "r²SCAN", "program": "our DFT code", "energy_above_hull_meV_per_atom": 23, "magnetic_order": "none"}, "notes_on_the_results": {"notes": ["The remaining notes are on the crystal's structure and ground state.", "The crystal lies 23 meV per atom above another structure of this formula, one built by analogy with a form of BaThP₂O₈, in space group C2/c."]}, "run_times": {"this_property": ["Our DFT code, r²SCAN single point with Bader charges (12 atoms, 256 k-points): 81 s on 4 vCPUs (Intel Xeon)."]}}